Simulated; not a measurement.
{"formula": "NaCaLaH6", "space_group": "P3", "property": "phonon spectrum", "method": {"name": "harmonic phonons by finite displacements in r²SCAN", "program": "The DFT code for the forces and phonopy 4.13 for the interpolation, with our own scripts for the force constants and sums", "known_error": "In our tests of r²SCAN on insulators without moments, the highest optical frequency at Γ, without any longitudinal shift, was typically 1.3% from the measured one (91 crystals) and the entropy at 298 K 1.2% (62), with nine in ten within about 6 and 4%, but one soft polar mode was 30% too low."}, "notes": ["The force constants are from frozen waves at 6 distinct wavevectors, on a superlattice that is at least 11 Å across.", "The LO–TO splitting is from Born charges and ε∞ found by perturbation theory with r²SCAN.", "The optical frequencies at Γ are without the shift of the longitudinal modes.", "The sums over the modes are given whether or not the crystal survives to each temperature, and leave out anharmonicity and thermal expansion.", "An instability between the calculated wavevectors could be missed, as could a weak one to a uniform strain.", "The Debye temperature is that of a Debye spectrum with the same mean frequency, and can lie far from the usual one, which rests on the sound waves.", "The dispersion's lines are in the reciprocal axes of the conventional cell, and run from Γ up to the wave that doubles the primitive cell. A point with * is interpolated, which is least sure for the lowest branches, and can make a real mode imaginary. At ζ = 0 the longitudinal modes have their shift for that direction.", "The remaining notes are on the crystal's structure and ground state.", "The gap in r²SCAN is typically 20 to 30% too narrow, by our tests."], "values": {"has_imaginary_modes": false, "highest_frequency_cm-1": 1179, "optical_frequencies_at_gamma_cm-1": [24, 145, 174, 174, 215, 215, 589, 599, 599, 652, 681, 681, 775, 775, 826, 868, 868, 916, 945, 990, 990, 1016, 1016, 1148], "highest_longitudinal_frequency_at_gamma_cm-1": 1167, "frequencies_at_zone_boundary_cm-1": {"M": [26, 72, 86, 88, 129, 143, 155, 194, 224, 538, 623, 640, 661, 663, 675, 753, 822, 838, 891, 895, 938, 995, 1000, 1006, 1036, 1120, 1152], "L": [65, 106, 117, 133, 148, 160, 203, 210, 217, 553, 574, 601, 645, 693, 704, 726, 829, 836, 860, 863, 919, 986, 1020, 1026, 1044, 1081, 1178], "A": [101, 114, 114, 144, 144, 182, 200, 200, 213, 586, 586, 621, 621, 709, 720, 777, 830, 830, 850, 850, 907, 1010, 1010, 1029, 1029, 1056, 1179]}, "dispersion_cm-1": {"(ζ, 0, 0)": {"ζ = 0": [0, 0, 0, 24, 145, 174, 179, 215, 216, 589, 599, 643, 652, 681, 685, 775, 826, 849, 868, 915, 945, 977, 990, 993, 1016, 1123, 1148], "ζ = 1/4*": [24, 45, 57, 70, 139, 159, 162, 208, 221, 555, 620, 644, 654, 671, 680, 767, 807, 859, 881, 899, 941, 991, 994, 1000, 1026, 1121, 1151], "ζ = 1/2": [26, 72, 86, 88, 129, 143, 155, 194, 224, 538, 623, 640, 661, 663, 675, 753, 822, 838, 891, 895, 938, 995, 1000, 1006, 1036, 1120, 1152]}, "(ζ, ζ, 0)": {"ζ = 0": [0, 0, 0, 24, 145, 174, 179, 215, 216, 589, 599, 643, 652, 681, 685, 775, 826, 849, 868, 915, 945, 977, 990, 993, 1016, 1123, 1148], "ζ = 1/3*": [27, 81, 82, 93, 117, 125, 184, 198, 211, 538, 622, 648, 656, 663, 674, 742, 827, 836, 894, 899, 937, 995, 1000, 1001, 1048, 1115, 1151], "ζ = 1/2": [26, 72, 86, 88, 129, 143, 155, 194, 224, 538, 623, 640, 661, 663, 675, 753, 822, 838, 891, 895, 938, 995, 1000, 1006, 1036, 1120, 1152]}, "(0, 0, ζ)": {"ζ = 0": [0, 0, 0, 50, 152, 174, 174, 215, 215, 591, 599, 599, 681, 681, 775, 775, 789, 829, 868, 868, 916, 990, 990, 1016, 1016, 1147, 1167], "ζ = 1/4": [71, 73, 79, 127, 164, 165, 185, 207, 208, 589, 600, 622, 633, 649, 778, 796, 797, 812, 877, 877, 907, 975, 978, 1037, 1039, 1099, 1176], "ζ = 1/2": [101, 114, 114, 144, 144, 182, 200, 200, 213, 586, 586, 621, 621, 709, 720, 777, 830, 830, 850, 850, 907, 1010, 1010, 1029, 1029, 1056, 1179]}}, "density_of_states": {"bin_width_cm-1": 100, "percent_of_modes": [10, 16, 7, 0, 0, 6, 15, 6, 15, 8, 11, 6]}, "mean_frequency_cm-1": 609, "mean_frequency_by_element_cm-1": {"Na": 136, "Ca": 184, "La": 121, "H": 840}, "debye_temperature_of_the_mean_frequency_K": 1169, "widest_gap_cm-1": 313, "branch_groups": [{"branches": 9, "range_cm-1": [0, 224], "kinetic_energy_percent": {"Na": 33, "Ca": 33, "La": 33}}, {"branches": 12, "range_cm-1": [537, 945], "kinetic_energy_percent": {"H": 99}}, {"branches": 6, "range_cm-1": [974, 1179], "kinetic_energy_percent": {"H": 100}}], "zero_point_energy_meV_per_atom": 113.3, "vibrational_free_energy_meV_per_atom": {"50 K": 113, "100 K": 111, "200 K": 104, "298 K": 91, "600 K": 26, "1000 K": -107}, "vibrational_entropy_J_per_K_mol_atoms": {"50 K": 1.6, "100 K": 4.8, "200 K": 10.0, "298 K": 14.5, "600 K": 26.3, "1000 K": 37.4}, "isochoric_heat_capacity_J_per_K_mol_atoms": {"50 K": 3.0, "100 K": 6.0, "200 K": 9.5, "298 K": 13.2, "600 K": 20.1, "1000 K": 23.0}, "isochoric_specific_heat_at_298_K_J_per_g_K": 0.571, "mean_on_site_force_constant_N_per_m": {"Na": 33, "Ca": 97, "La": 201, "H": 44}, "rms_displacement_along_one_axis_at_298_K_Å": {"Na": 0.224, "Ca": 0.096, "La": 0.085, "H": 0.165}, "rms_displacement_along_one_axis_at_0_K_Å": {"Na": 0.087, "Ca": 0.051, "La": 0.036, "H": 0.147}, "rms_displacement_by_axis_at_298_K_Å": {"Na": {"c": 0.345, "perpendicular to c": 0.126}, "Ca": {"c": 0.1, "perpendicular to c": 0.094}, "La": {"c": 0.068, "perpendicular to c": 0.092}, "H": {"c": 0.161, "perpendicular to c": 0.167}}}, "structure": {"cell": {"a": 5.929, "c": 3.747}, "sites": [["Na", "1a", 0, 0, 0], ["Ca", "1b", "1/3", "2/3", 0.0534], ["La", "1c", "2/3", "1/3", 0.5481], ["H", "3d", 0.0907, 0.72, 0.5529], ["H", "3d", 0.4182, 0.0863, 0.0482]], "relaxed_in": "r²SCAN", "starting_structure": "a calculated one, made by putting other elements into a structure from the Materials Project or the Crystallography Open Database and relaxing it with the learned potential PET-OMat"}, "ground_state": {"method": "r²SCAN", "program": "dft", "energy_above_hull_meV_per_atom": 14, "magnetic_order": "none"}, "notes_on_the_results": {"notes": ["The zone's boundary is listed only where a wave doubles the cell. The softest mode there has 98% of its kinetic energy on Na, and moves the atoms mostly along c. Na moves furthest."]}, "run_times": {"this_property": ["r²SCAN single point, 82 runs: from 11 s (9 atoms, 128 k-points) to 39 s (18 atoms, 64 k-points) on 4 vCPUs (Intel Xeon), summing to 34 min.", "r²SCAN single point, 36 runs (36 atoms, 32 k-points): 8 to 24 s each on 16 vCPUs, summing to 9.0 min.", "r²SCAN DFPT permittivity and Born charges with their ground state (9 atoms, 96 k-points, further k-points of its own for the field's response): 5 s on 16 vCPUs (Intel Xeon).", "phonopy, phonon spectrum and thermal properties from given force constants (9 atoms): 5 s on 4 vCPUs (AMD EPYC).", "phonopy, phonon density of states from given force constants (9 atoms): 3 s on 4 vCPUs (AMD EPYC).", "phonopy, phonon dispersion from given force constants (9 atoms): 2 s on 4 vCPUs (AMD EPYC).", "Together these used 4.7 vCPU-hours."]}}